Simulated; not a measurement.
{"material": "amorphous SiO₂/largely crystalline HfO₂ with an oxide layer of Eu, at 3.6×10¹⁴ cations/cm²", "family": "thinner and thicker dipole layers between amorphous silica and largely crystalline hafnia", "design": {"dopant": "Eu", "codopant": null, "share": 50, "cations": 4}, "added_cations_1e14_per_cm2": {"Eu": 3.63}, "method": "Learned potentials made this structure. NEP89 quenched the two films, and PET-MAD relaxed them, and then, with every mass set to 25 u, melted the middle of the stack at 5000 K, held it at 3200 K for 4.5 ps, cooled it to 1400 K in 9 ps and then to 100 K, and relaxed it. r²SCAN in VASP at 420 eV (PAW, Γ point, dipole correction) then relaxed it for up to 12 steps, towards 0.12 eV/Å. Atoms tagged 0 stayed where the potentials put them, and those tagged 2 moved as one body. A threshold shift is the vacuum step of a blank, which is the same stack with a layer of HfO₂, less this stack's. The learned potential is poor for open 4f shells, so it melted Y in place of Eu, and only the DFT relaxation tells the two apart. There Eu is trivalent, with its 4f electrons held in the core, so their levels are left out of the gap. Our DFT code has no PAW file of Eu, Gd or Yb with 4f in the core, so VASP calculated these cells. The undoped ones are our DFT code's. The blank's layer has as many cations as this one. What HSE06 adds to the blank is taken from a blank with eight. No cell was tested for whether bonds still join the silica to the hafnia.", "check_against_measurements": "At this dose the method failed its check. With La, Al and Y, mean shifts from the blank were 0.165 V off, where predicting no shift gives 0.166, though the three came out in the measured order. From the stack with no layer, which wasn't the check's zero, they were 0.05 V off. The measured values were interpolated or scaled from other doses, and the other elements and quantities are unchecked at this one. No measured shift was compared for Eu.", "limits": "There is no silicon channel, gate metal or fixed charge, and the layer was put at the interface by hand. The potentials have no explicit long-range electrostatics. PET-MAD's energies favour large dipoles more than r²SCAN's do, so it probably exaggerates differences between layers. The slab's free faces can set its gap. The melt's height is fixed by an assumed volume for each oxide, which the added thickness mostly repeats.", "note": "This is one small glass. Its step scatters from glass to glass by 0.6 to 1.2 V, depending on the layer, so only the mean of many is a prediction. A state's shares are of its weight inside VASP's PAW spheres, and another division would give other shares.", "zero_of_the_shifts": "The blank only adds HfO₂ to HfO₂, which should shift nothing, yet its vacuum step lies 0.21 ± 0.05 V from that of the stack with no layer, for an unknown cause. So the zero of these shifts is unsure by about that much, and those from the blank were mostly more negative than the measured ones.", "threshold_shift_of_all_cells_V": {"mean": -0.26, "standard_error": 0.078, "cells": 127, "mean_from_the_stack_with_no_layer": -0.049}, "r2SCAN": {"vacuum_step_hafnia_less_silica_eV": -0.278, "slab_gap_eV": 4.381, "highest_filled_state_shares": {"Si": 0.01, "O": 0.97, "Hf": 0.01, "Eu": 0.02}, "lowest_empty_state_shares": {"Si": 0.08, "O": 0.29, "Hf": 0.53, "Eu": 0.1}, "threshold_shift_V": -1.529, "largest_force_left_eV_per_angstrom": 0.078, "dopants": {"Eu": {"effective_coordination_number": 5.39, "oxygen_bond_angstrom": 2.318, "share_of_its_oxygens_on_Si": 0.42, "share_of_its_oxygens_on_Hf": 0.89}}, "Si_O_Si_bridges": 43, "oxygens_on_one_Si": 10, "O_O_bonds": 0}, "structure_from_the_learned_potentials": {"cell_angstrom": [10.5, 10.5, 28.0], "elements": "Si O O Si O O Si O O O O O O O O O O O Si Si O Si O O O O Si Si O O Si O O Si Si O Si O Si Si O O O O Si Si O O O O O O O Si Si O O O Si Si Si O O Si O O O Si O O O Si O Hf Hf O Hf O O O Hf O O Hf O O O O O O Hf Hf Hf O O O O Hf O Hf Hf O O Hf Hf O O Hf O Hf Hf O Hf O Hf O Hf O O O O O Hf O O Hf O O O Hf O O O O O O O O O O O Hf O Hf Eu O O Eu O O O Eu Eu O", "tags": "1101100101110010011011110110010001000101000001111001001000110110100010101112221221122122211212112222111212211222211211112211221211212112212211121111111111", "positions_angstrom": [[4.138, 10.027, 11.641], [3.239, 6.812, 9.859], [6.627, 9.704, 5.489], [7.911, 3.492, 14.291], [9.319, 5.815, 11.549], [6.718, 4.893, 7.683], [4.509, 2.993, 8.396], [5.889, 2.911, 9.221], [7.6, 8.615, 7.781], [4.503, 6.07, 13.455], [6.817, 6.283, 12.289], [6.934, 9.652, 10.149], [5.556, 5.339, 5.346], [1.045, 4.351, 6.006], [4.141, 9.966, 10.008], [8.348, 3.036, 8.346], [1.243, 9.675, 5.62], [7.422, 4.604, 10.319], [9.893, 4.269, 11.958], [0.204, 8.68, 6.396], [3.432, 8.592, 11.936], [7.131, 9.984, 11.74], [3.353, 0.775, 12.278], [9.365, 9.024, 10.012], [4.457, 6.346, 7.465], [7.454, 2.0, 14.502], [2.442, 7.803, 10.918], [7.862, 9.688, 6.566], [9.864, 2.401, 6.309], [10.099, 3.355, 10.621], [4.021, 10.445, 8.505], [7.293, 3.114, 5.898], [2.915, 6.08, 5.372], [0.629, 2.364, 9.806], [3.371, 5.82, 8.528], [4.822, 3.277, 6.816], [7.117, 3.914, 8.926], [8.754, 3.632, 12.895], [1.555, 5.878, 6.262], [7.754, 5.99, 11.036], [3.652, 4.265, 8.945], [3.831, 10.454, 5.385], [1.917, 5.953, 7.843], [3.85, 1.557, 8.595], [6.113, 4.17, 6.344], [2.484, 2.16, 12.362], [7.645, 7.115, 9.905], [6.282, 7.134, 14.855], [5.594, 10.006, 12.282], [1.891, 1.73, 6.238], [5.171, 9.845, 7.524], [3.308, 3.545, 12.543], [8.015, 0.734, 7.054], [0.844, 2.901, 6.742], [6.09, 5.986, 13.716], [9.223, 9.119, 5.888], [2.683, 10.059, 7.67], [0.941, 3.118, 8.356], [0.257, 9.644, 9.439], [7.891, 8.618, 9.385], [2.395, 0.167, 6.183], [1.601, 6.876, 11.954], [7.898, 0.828, 12.113], [8.362, 2.306, 6.875], [1.432, 8.938, 10.314], [4.749, 7.971, 5.466], [0.517, 7.113, 6.004], [4.431, 6.442, 5.851], [0.221, 0.778, 9.471], [0.293, 8.938, 8.003], [1.847, 2.239, 10.849], [5.069, 9.499, 5.925], [10.256, 0.245, 18.894], [6.036, 2.07, 18.434], [8.535, 0.324, 14.003], [3.738, 9.024, 20.835], [4.856, 7.275, 21.124], [6.221, 0.272, 22.596], [7.982, 8.897, 12.625], [3.737, 5.529, 20.836], [4.853, 0.274, 21.121], [0.697, 4.518, 12.869], [7.293, 3.578, 17.955], [7.519, 9.018, 22.225], [3.738, 2.026, 20.834], [2.963, 9.626, 15.649], [8.989, 5.521, 20.836], [6.265, 2.018, 20.638], [8.663, 0.268, 22.647], [6.716, 4.596, 14.286], [9.031, 10.395, 17.198], [2.271, 9.022, 22.229], [1.446, 5.73, 18.515], [3.414, 3.776, 22.648], [4.867, 1.729, 16.876], [2.329, 0.254, 18.328], [8.663, 3.766, 22.645], [4.853, 3.777, 21.122], [8.668, 7.27, 22.653], [7.516, 2.017, 22.222], [1.305, 2.234, 18.502], [9.336, 7.052, 14.648], [2.415, 7.406, 17.842], [2.268, 2.024, 22.224], [3.948, 0.04, 17.127], [0.972, 3.775, 22.598], [8.99, 9.018, 20.835], [1.118, 8.976, 18.458], [7.767, 6.032, 17.314], [10.107, 7.27, 21.127], [10.103, 3.769, 21.122], [1.019, 9.013, 20.644], [7.518, 5.519, 22.225], [5.022, 0.186, 19.018], [6.373, 9.082, 18.575], [3.42, 7.277, 22.655], [8.999, 4.46, 17.403], [10.125, 3.564, 18.897], [2.281, 3.903, 18.646], [0.362, 5.219, 16.941], [6.267, 9.016, 20.64], [6.226, 7.27, 22.598], [2.689, 5.38, 12.974], [0.073, 7.253, 19.038], [6.222, 3.773, 22.596], [2.268, 5.525, 22.228], [7.916, 9.588, 15.449], [1.015, 2.018, 20.64], [8.115, 8.569, 17.746], [7.952, 7.599, 15.853], [6.266, 5.52, 20.64], [1.53, 2.017, 13.674], [1.016, 5.518, 20.642], [0.216, 9.265, 16.746], [1.325, 2.204, 16.522], [3.414, 0.276, 22.646], [8.988, 2.017, 20.832], [4.753, 5.695, 16.912], [0.977, 7.269, 22.603], [0.972, 0.274, 22.597], [9.044, 3.899, 15.465], [5.971, 5.407, 18.338], [5.489, 7.277, 19.054], [10.104, 0.269, 21.122], [3.834, 7.268, 15.938], [2.289, 5.555, 14.847], [5.173, 8.928, 16.981], [0.861, 3.861, 15.133], [7.403, 0.551, 18.189], [9.622, 1.022, 15.649], [5.021, 3.759, 19.067], [1.17, 0.284, 15.098], [9.928, 7.916, 12.827], [10.364, 9.902, 13.572]]}, "structure_after_r2SCAN": {"cell_angstrom": [10.5, 10.5, 28.0], "elements": "Si O O Si O O Si O O O O O O O O O O O Si Si O Si O O O O Si Si O O Si O O Si Si O Si O Si Si O O O O Si Si O O O O O O O Si Si O O O Si Si Si O O Si O O O Si O O O Si O Hf Hf O Hf O O O Hf O O Hf O O O O O O Hf Hf Hf O O O O Hf O Hf Hf O O Hf Hf O O Hf O Hf Hf O Hf O Hf O Hf O O O O O Hf O O Hf O O O Hf O O O O O O O O O O O Hf O Hf Eu O O Eu O O O Eu Eu O", "tags": "1101100101110010011011110110010001000101000001111001001000110110100010101112221221122122211212112222111212211222211211112211221211212112212211121111111111", "positions_angstrom": [[4.205, 9.986, 11.623], [3.274, 6.81, 9.846], [6.627, 9.704, 5.489], [7.932, 3.329, 14.25], [9.35, 5.71, 11.476], [6.718, 4.893, 7.683], [4.509, 2.993, 8.396], [5.893, 2.902, 9.204], [7.6, 8.615, 7.781], [4.542, 5.94, 13.378], [6.883, 6.228, 12.286], [6.958, 9.628, 10.131], [5.556, 5.339, 5.346], [1.045, 4.351, 6.006], [4.171, 9.933, 9.99], [8.348, 3.036, 8.346], [1.243, 9.675, 5.62], [7.39, 4.572, 10.327], [9.912, 4.174, 11.909], [0.204, 8.68, 6.396], [3.495, 8.555, 11.923], [7.196, 9.94, 11.722], [3.399, 0.72, 12.239], [9.385, 8.967, 10.005], [4.457, 6.346, 7.465], [7.494, 1.828, 14.45], [2.48, 7.787, 10.915], [7.862, 9.688, 6.566], [9.864, 2.401, 6.309], [10.085, 3.252, 10.584], [4.021, 10.445, 8.505], [7.293, 3.114, 5.898], [2.915, 6.08, 5.372], [0.638, 2.306, 9.774], [3.371, 5.82, 8.528], [4.822, 3.277, 6.816], [7.117, 3.914, 8.926], [8.819, 3.527, 12.884], [1.555, 5.878, 6.262], [7.785, 5.949, 11.014], [3.652, 4.265, 8.945], [3.831, 10.454, 5.385], [1.917, 5.953, 7.843], [3.85, 1.557, 8.595], [6.113, 4.17, 6.344], [2.504, 2.081, 12.293], [7.668, 7.073, 9.884], [6.334, 6.923, 14.84], [5.66, 10.008, 12.264], [1.891, 1.73, 6.238], [5.171, 9.845, 7.524], [3.336, 3.459, 12.469], [8.015, 0.734, 7.054], [0.844, 2.901, 6.742], [6.127, 5.824, 13.666], [9.223, 9.119, 5.888], [2.683, 10.059, 7.67], [0.941, 3.118, 8.356], [0.271, 9.61, 9.45], [7.906, 8.584, 9.381], [2.395, 0.167, 6.183], [1.658, 6.829, 11.932], [8.046, 0.733, 12.087], [8.362, 2.306, 6.875], [1.459, 8.921, 10.322], [4.749, 7.971, 5.466], [0.517, 7.113, 6.004], [4.431, 6.442, 5.851], [0.216, 0.738, 9.419], [0.293, 8.938, 8.003], [1.878, 2.158, 10.778], [5.069, 9.499, 5.925], [10.366, -0.064, 18.813], [6.155, 1.788, 18.342], [8.597, 0.161, 14.007], [3.868, 8.721, 20.722], [4.985, 6.972, 21.011], [6.35, -0.03, 22.484], [7.992, 8.799, 12.586], [3.866, 5.226, 20.723], [4.983, -0.029, 21.009], [0.761, 4.443, 12.735], [7.401, 3.292, 17.864], [7.649, 8.715, 22.112], [3.868, 1.724, 20.721], [3.106, 9.377, 15.543], [9.118, 5.218, 20.723], [6.394, 1.716, 20.525], [8.793, -0.035, 22.534], [6.707, 4.399, 14.176], [9.133, 10.122, 17.152], [2.4, 8.72, 22.116], [1.57, 5.481, 18.434], [3.544, 3.473, 22.535], [4.992, 1.439, 16.783], [2.427, -0.023, 18.183], [8.793, 3.464, 22.533], [4.982, 3.474, 21.009], [8.798, 6.967, 22.54], [7.645, 1.715, 22.11], [1.424, 1.984, 18.415], [9.376, 6.803, 14.614], [2.521, 7.161, 17.768], [2.397, 1.722, 22.111], [4.084, -0.239, 17.039], [1.101, 3.472, 22.485], [9.119, 8.715, 20.722], [1.224, 8.704, 18.36], [7.828, 5.775, 17.247], [10.237, 6.967, 21.014], [10.233, 3.467, 21.01], [1.148, 8.71, 20.532], [7.648, 5.216, 22.112], [5.124, -0.107, 18.915], [6.477, 8.805, 18.498], [3.549, 6.974, 22.542], [9.074, 4.225, 17.376], [10.232, 3.255, 18.801], [2.383, 3.644, 18.559], [0.431, 4.98, 16.903], [6.396, 8.713, 20.528], [6.356, 6.967, 22.485], [2.718, 5.28, 12.892], [0.195, 6.971, 18.938], [6.351, 3.47, 22.483], [2.397, 5.222, 22.115], [8.027, 9.342, 15.39], [1.144, 1.715, 20.527], [8.224, 8.305, 17.682], [8.013, 7.363, 15.829], [6.395, 5.217, 20.527], [1.514, 1.898, 13.562], [1.146, 5.216, 20.529], [0.309, 9.008, 16.651], [1.426, 1.995, 16.44], [3.543, -0.027, 22.534], [9.117, 1.714, 20.719], [4.824, 5.368, 16.817], [1.106, 6.966, 22.49], [1.102, -0.028, 22.484], [9.04, 3.736, 15.434], [6.048, 5.118, 18.236], [5.587, 6.988, 18.94], [10.233, -0.034, 21.01], [3.952, 7.037, 15.807], [2.314, 5.432, 14.745], [5.326, 8.674, 16.883], [0.885, 3.682, 15.05], [7.508, 0.26, 18.131], [9.664, 0.832, 15.642], [5.138, 3.453, 18.967], [1.292, 0.106, 15.062], [9.98, 7.771, 12.809], [10.406, 9.784, 13.525]]}, "run_times": ["melt and quench of 2 cells with the learned potential PET-MAD, 64 runs (154 atoms): 1,886 to 5,614 s each on 4 vCPUs (AMD EPYC, Intel Xeon).", "r²SCAN relaxation in VASP, 127 runs (154 atoms): 874 to 3,984 s each on 16 vCPUs (AMD EPYC, Intel Xeon).", "HSE06 single point in VASP, 4 runs (154 atoms): 1,485 to 1,872 s each on 16 vCPUs (AMD EPYC, Intel Xeon)."]}